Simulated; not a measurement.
{"formula": "C11H8AuCl2N", "space_group": "Cc", "property": "effective masses", "method": {"name": "r²SCAN+rVV10 without spin–orbit coupling or phonons, as the bare bands' conductivity masses, averaged over each edge's carriers at 300 K", "program": "The DFT code and BoltzTraP2 26.3.1"}, "notes": ["A carrier's mass is the harmonic mean over directions.", "The distance to the next band is the least at one k-point, among the states within 0.1 eV of the edge.", "Coordinates of k are in the reciprocal axes of the conventional cell.", "The remaining notes are on the crystal's structure and ground state.", "In a crystal of molecules, the gap in r²SCAN+rVV10 was typically 35 to 45% narrower than by G₀W₀ in our tests."], "structure": {"cell": {"a": 14.044, "b": 10.048, "c": 7.336, "beta": 93.78}, "sites": [["N", "4a", 0.0028, 0.1747, 0.0056], ["H", "4a", 0.0571, 0.4915, 0.9242], ["H", "4a", 0.1219, 0.2595, 0.9064], ["H", "4a", 0.1659, 0.4264, 0.2532], ["H", "4a", 0.2373, 0.3532, 0.6981], ["H", "4a", 0.2541, 0.2207, 0.1923], ["H", "4a", 0.3031, 0.1739, 0.6266], ["H", "4a", 0.3932, 0.0222, 0.0353], ["H", "4a", 0.4164, 0.2334, 0.0791], ["Au", "4a", 0.0486, 0.0178, 0.4856], ["C", "4a", 0.0154, 0.4075, 0.9652], ["C", "4a", 0.0524, 0.2803, 0.9551], ["C", "4a", 0.2364, 0.4333, 0.2026], ["C", "4a", 0.2766, 0.4435, 0.673], ["C", "4a", 0.286, 0.317, 0.1683], ["C", "4a", 0.368, 0.4358, 0.6091], ["C", "4a", 0.3744, 0.1856, 0.581], ["C", "4a", 0.3774, 0.3236, 0.1048], ["C", "4a", 0.4142, 0.3117, 0.5682], ["C", "4a", 0.4183, 0.4466, 0.0769], ["C", "4a", 0.4252, 0.0756, 0.5289], ["Cl", "4a", 0.0864, 0.2387, 0.4648], ["Cl", "4a", 0.1989, 0.039, 0.8701]], "relaxed_in": "r²SCAN+rVV10", "starting_structure": "a measured one from the Crystallography Open Database"}, "values": {"electron_mass_mₑ": 4.2, "electron_masses_by_direction_mₑ": {"along b": 1.9, "at 2° from [10−1]": 6.8, "at 25° from the normal to the ab plane": 32}, "electron_density_of_states_mass_mₑ": 5.5, "effective_density_of_conduction_states_at_300_K_per_cm3": 3.2e+20, "conduction_bottom_at": "zone-boundary point k = (1, 0, 0)", "distance_to_the_next_conduction_band_eV": 0.0, "hole_mass_mₑ": 8.5, "hole_masses_by_direction_mₑ": {"at 7° from a": 5.7, "at 7° from the normal to the ab plane": 9.8, "along b": 14}, "hole_density_of_states_mass_mₑ": 8.7, "effective_density_of_valence_states_at_300_K_per_cm3": 6.4e+20, "valence_top_at": "near k = (0.74, 0, −0.24)", "distance_to_the_next_valence_band_eV": 0.0}, "ground_state": {"method": "r²SCAN+rVV10", "program": "dft", "energy_above_hull_meV_per_atom": 229, "magnetic_order": "none"}, "notes_on_the_results": {"notes": ["The conduction band comes within 0.02 eV of its bottom at a point near k = (0.74, 0, −0.24) too.", "The remaining notes are on the crystal's structure and ground state.", "Its volume ends 6% smaller and its cell's c ends 6% shorter than in the measured structure from which it began. The calculation leaves out thermal and zero-point expansion."], "on_the_method": {"known_error": "We have no test on crystals of molecules or on bands as narrow as its electrons' and holes', whose masses depend strongly on the functional, and whose real carriers often hop as small polarons."}}, "run_times": {"this_property": ["r²SCAN+rVV10 single point with band energies, 6 runs (46 atoms, 24 k-points): from 7 s (bands at 1 k-point) to 73 s (bands at 320 k-points) on 16 vCPUs, summing to 4.0 min.", "BoltzTraP2, band interpolation and Boltzmann transport (46 atoms, 8 bands, 456 irreducible k-points): 7 s on 4 vCPUs (AMD EPYC).", "Together these used 64 vCPU-minutes."]}}